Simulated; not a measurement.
{"formula": "BaEuSi", "space_group": "Pnma", "property": "band gap", "method": {"name": "HSE06, without phonons or spin–orbit coupling", "program": "dft", "known_error": "In our tests on three rock-salt chalcogenides of divalent europium, HSE06's gap was 1 to 1.5 eV narrower than the measured one, and we have no test on its other compounds."}, "notes": ["HSE06 with spin–orbit coupling isn't set up here for magnets.", "The remaining notes are on the crystal's structure and ground state.", "r²SCAN puts Eu's filled 4f levels too high, which narrows the gap of a compound of divalent Eu or closes it, and its volume can be 5% too small.", "r²SCAN can choose the wrong magnetic order in a metal."], "structure": {"cell": {"a": 8.562, "b": 5.117, "c": 9.331}, "sites": [["Ba", "4c", 0.025, 0.25, 0.1762], ["Eu", "4c", 0.1422, 0.25, 0.579], ["Si", "4c", 0.2763, 0.25, 0.8939]], "relaxed_in": "r²SCAN", "starting_structure": "a calculated one from the Alexandria database"}, "values": {"band_gap_eV": 0.14, "gap_type": "direct", "valence_top_at": "Γ", "conduction_bottom_at": "Γ", "least_direct_gap_eV": 0.14, "band_gap_with_spin_orbit_eV": null}, "ground_state": {"method": "r²SCAN", "program": "dft", "energy_above_hull_meV_per_atom": 0, "band_gap_eV": 0.0, "magnetic_order": "antiferromagnetic"}, "run_times": {"this_property": ["HSE06 single point with band energies, 4 runs (12 atoms, 54 k-points, spin-polarised): from 68 s to 1.9 min (both of those: bands at 5 k-points) on 32 vCPUs (Intel Xeon), summing to 5.7 min.", "PBEsol+U single point, 2 runs (12 atoms, 12 k-points, spin-polarised): 10 to 15 s each on 4 vCPUs (Intel Xeon).", "PBEsol+U search for the lowest filling of the orbitals (12 atoms, 12 k-points, spin-polarised, light settings): 60 s on 4 vCPUs (Intel Xeon).", "Together these used 3.1 vCPU-hours."]}}